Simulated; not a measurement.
{"formula": "ZnGeAsP", "space_group": "Cc", "property": "Pockels effect", "method": {"name": "r²SCAN perturbation theory for χ⁽²⁾, the Raman tensors, the Born charges and the vibrations at Γ, in a clamped cell at 0 K and at low optical frequency", "program": "The DFT code, with our own scripts for combining those by Veithen, Gonze and Ghosez's formula", "known_error": "In our tests on three crystals whose gaps in r²SCAN are under 1.5 eV, CdSe's r was 0.9 times the measured one, GaAs's 1.4 times, and CuCl's had the wrong sign."}, "notes": ["r is in Voigt's notation, with x along a, y along b and z normal to both. Symmetry gives the entries that aren't listed, and all change sign in the inverted crystal.", "Each largest value is over all polarisations of the light and directions of the field. The field's sense, which isn't given, is the one that makes r positive, and its parts' signs follow that.", "A field E changes the refractive index n by −n³rE/2.", "The electrons' and the ions' parts are given for the six largest entries only.", "The remaining notes are on the crystal's structure and ground state.", "The gap in r²SCAN is typically 20 to 30% too narrow, by our tests."], "structure": {"cell": {"a": 7.87, "b": 7.863, "c": 6.72, "beta": 125.5}, "sites": [["Zn", "4a", 0, 0.1345, 0], ["Ge", "4a", 0.0136, 0.3798, 0.5001], ["As", "4a", 0.1341, 0.1245, 0.7501], ["P", "4a", 0.1317, 0.3781, 0.2505]], "relaxed_in": "r²SCAN", "starting_structure": "a calculated one from the Open Quantum Materials Database"}, "values": {"largest_r_pm_per_V": 3.77, "largest_n3r_pm_per_V": 155, "largest_n3r_over_the_permittivity_along_the_field_pm_per_V": 11.5, "of_the_largest_r": {"light_polarised": "at θ = 58° from z and φ = 180° from x", "field": "at θ = 56° from z and φ = 180° from x", "electrons_part_pm_per_V": 4.59, "ions_part_pm_per_V": -0.82, "clamped_permittivity_along_the_field": 13.6, "vibrations_that_give_most": [{"frequency_cm-1": 375, "part_pm_per_V": -0.36, "kinetic_energy": "77% on P and 22% on Ge"}, {"frequency_cm-1": 341, "part_pm_per_V": -0.2, "kinetic_energy": "76% on P and 18% on Ge"}, {"frequency_cm-1": 335, "part_pm_per_V": -0.13, "kinetic_energy": "78% on P and 18% on Zn"}]}, "r_pm_per_V": {"r23": -3.16, "r13": 3.15, "r42": -3.06, "r51": 3.04, "r11": -0.63, "r21": 0.25, "r53": 0.19, "r62": 0.18, "r31": 0.14, "r33": -0.04}, "electrons_parts_pm_per_V": {"r23": -3.73, "r13": 3.74, "r42": -3.63, "r51": 3.61, "r11": -0.73, "r21": 0.12}, "ions_parts_pm_per_V": {"r23": 0.57, "r13": -0.59, "r42": 0.56, "r51": -0.58, "r11": 0.1, "r21": 0.13}, "refractive_indices_for_light_polarised": {"at θ = 70° from z and φ = 0° from x": 3.409, "along b": 3.424, "at θ = 20° from z and φ = 180° from x": 3.478}}, "ground_state": {"method": "r²SCAN", "program": "dft", "energy_above_hull_meV_per_atom": 3, "magnetic_order": "none"}, "notes_on_the_results": {"notes": ["The electrons' response keeps r²SCAN's own gap, which is about 1.2 eV on its k-mesh, though a mesh can miss the band edges. The cell is clamped, as above its acoustic resonances, so the part that a piezoelectric strain adds is left out.", "The product n³r is largest for about the same light and field as r.", "The ratio of n³r to the clamped permittivity along the field is largest for about the same light and field as r."]}, "run_times": {"this_property": ["r²SCAN DFPT Raman tensors and χ⁽²⁾ with their ground state (8 atoms, 4×4×4 k-mesh, 800-point k-mesh for the density and further k-points of its own for the field's response): 8.3 min on 16 vCPUs (AMD EPYC).", "r²SCAN DFPT Γ-point phonons, permittivity and Born charges with their ground state (8 atoms, 128 k-points, 432-point k-mesh for the density and further k-points of its own for the field's response): 1.7 min on 16 vCPUs (AMD EPYC).", "Together these used 2.7 vCPU-hours."]}}